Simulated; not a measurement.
{"formula": "(NH4)2Fe(C2O4)Cl3·2H2O", "space_group": "P2_1/m", "property": "orbital make-up of the electronic states", "method": {"name": "r²SCAN+U+rVV10 (U = 2.5 eV on Fe), with Löwdin's projections of the states", "program": "our DFT code", "known_error": "In our tests on eleven compounds of Cr to Ni, VASP's U, which acts on other orbitals than our DFT code's, gave the d states 1 to 9 points more of the valence edge, in one made the lowest empty state another band's, and moved the d states' centre up by up to 0.4 eV and the anion's p down by up to 0.6 in the five where those were compared, while another choice of orbitals often changes a share by 10 to 60% of itself."}, "notes": ["Our DFT code projects the states on free atoms' orbitals, made orthogonal by Löwdin's method, and our own script averages over energy, so counts and shares are approximate.", "A shell's centre is the mean energy of the middle 80% of its filled states, over all its element's atoms, and its marks are the means around their 10% and 90% points. Its count includes its share of the bonds, so a formally empty shell has one too.", "Energies are from the valence-band top, and states are counted down to −12 eV. A shell may have gaps between its marks, so its centre is a mean and needn't be a level. Weight in a distant band can pull a mark far out, and the centre too.", "The U lowers the filled states of the shell that it acts on and raises the empty ones, so these figures depend on its size.", "The shares of the highest filled and the lowest empty state are means over any states that are degenerate with them. Those within 0.3 eV can differ, since a flatter band nearby can outweigh that state.", "The rest of the states lies in shells that aren't named, such as most elements' outer s, or in no orbital, as between the atoms. Most metals' empty p shells aren't projected on, so their neighbours' counts and shares take in part of that weight.", "The remaining notes are on the crystal's structure and ground state.", "In our tests on oxides, the gap in r²SCAN with a U missed measured ones by 0.5 eV on average, and was about as often too wide as too narrow.", "r²SCAN+U+rVV10 can choose the wrong magnetic order, or give one to a crystal that really has none."], "caution": "Some of these results are doubtful; see the notes after them.", "values": {"filled_shells": {"N 2p": {"electrons_per_atom": 4.2, "centre_eV": -7.08, "lower_mark_eV": -7.6, "upper_mark_eV": -4.8}, "H 1s": {"electrons_per_atom": 0.4, "centre_eV": -7.2, "lower_mark_eV": -7.9, "upper_mark_eV": -5.5}, "Fe 3d": {"electrons_per_atom": 5.7, "centre_eV": -5.65, "lower_mark_eV": -7.1, "upper_mark_eV": -1.7}, "C 2p": {"electrons_per_atom": 1.9, "centre_eV": -6.29, "lower_mark_eV": -10.7, "upper_mark_eV": -2.7}, "O 2p": {"electrons_per_atom": 4.8, "centre_eV": -3.48, "lower_mark_eV": -7.5, "upper_mark_eV": -0.6}, "Cl 3p": {"electrons_per_atom": 5.6, "centre_eV": -1.18, "lower_mark_eV": -2.8, "upper_mark_eV": -0.4}}, "shares_within_0.3_eV_of_the_valence_band_top_percent": {"O 2p": 60, "Cl 3p": 26, "Fe 3d": 4, "C 2p": 4, "N 2p": 1, "H 1s": 1, "the rest": 4}, "shares_within_0.3_eV_of_the_conduction_band_bottom_percent": {"Fe 3d": 89, "Cl 3p": 6, "O 2p": 2, "C 2p": 1, "the rest": 1}, "shares_of_the_highest_filled_state_percent": {"O 2p": 52, "Cl 3p": 37, "Fe 3d": 9, "the rest": 1}, "shares_of_the_lowest_empty_state_percent": {"Fe 3d": 90, "Cl 3p": 6, "O 2p": 1, "the rest": 1}}, "structure": {"cell": {"a": 8.801, "b": 7.416, "c": 9.122, "beta": 100.65}, "sites": [["N", "2e", 0.1567, 0.25, 0.4097], ["N", "2e", 0.5438, 0.25, 0.0734], ["H", "2e", 0.0662, 0.25, 0.4666], ["H", "2e", 0.2665, 0.25, 0.4789], ["H", "2e", 0.4655, 0.25, 0.6738], ["H", "2e", 0.5472, 0.25, 0.5381], ["H", "2e", 0.4491, 0.25, 0.1233], ["H", "2e", 0.5056, 0.25, 0.9606], ["H", "4f", 0.0654, 0.6407, 0.9009], ["H", "4f", -0.1517, 0.6382, 0.6569], ["H", "4f", 0.3919, 0.6351, 0.8934], ["Fe", "2e", 0.8802, 0.25, 0.8081], ["C", "4f", 0.1944, 0.1457, 0.8165], ["O", "2e", 0.4466, 0.25, 0.5663], ["O", "2e", 0.9439, 0.25, 0.0407], ["O", "4f", 0.062, 0.0718, 0.8133], ["O", "4f", 0.3183, 0.0679, 0.8213], ["Cl", "2e", 0.8355, 0.25, 0.5433], ["Cl", "4f", 0.2856, 0.5125, 0.1769]], "relaxed_in": "r²SCAN+U+rVV10 (U = 2.5 eV on Fe)", "starting_structure": "a measured one from the Crystallography Open Database"}, "ground_state": {"method": "r²SCAN+U+rVV10", "program": "our DFT code", "energy_above_hull_meV_per_atom": 59, "magnetic_order": "antiferromagnetic"}, "notes_on_the_results": {"notes": ["What a shell has below the lowest energy that is counted, as in the 2s bands of N, O and F, is left out, so its count can be short. That limit may run through a band here, so the marks and centres of C 2p may depend on it.", "The remaining notes are on the crystal's structure and ground state.", "The crystal's relaxation moved far from the starting structure."]}, "run_times": {"this_property": ["Our DFT code, r²SCAN+U+rVV10 single point with density of states (52 atoms, 36 k-points, 392-point k-mesh for the density of states, spin-polarised): 15 min on 16 vCPUs (Intel Xeon)."]}}